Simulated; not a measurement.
{"title": "I* + H* → HI(g), at neighbouring atoms of two dimers in one row (Ge–I and Ge–H) on otherwise H-covered Ge(001)-2×1", "sort": "recombinative desorption", "process": "epitaxy on Ge from the vapour, or its doping, pretreatment or contamination", "equation": "I* + H* → HI(g)", "surface": "H-covered Ge(001)-2×1: rows of dimers, eight to a cell. Each dangling bond bears H, except at the reacting site. The site is neighbouring atoms of two dimers in one row (Ge and Ge), of which the first bears I and the second H. In the equation, * marks a group on the surface.", "series": [{"series": "recombinative desorption, as the reaction changes (crystal: Ge; face: (001)-2×1; cover of the other sites: H; site: neighbouring atoms of two dimers in one row)", "what_changes": "the reaction", "here": "I* + H* → HI(g), at neighbouring atoms of two dimers in one row (Ge–I and Ge–H)"}, {"series": "recombinative desorption, as the crystal changes (reaction: I* + H* → HI(g); face: (001)-2×1; cover of the other sites: H; site: neighbouring atoms of two dimers in one row)", "what_changes": "the crystal", "here": "Ge, at neighbouring atoms of two dimers in one row (Ge–I and Ge–H)"}, {"series": "recombinative desorption, as the site changes (reaction: I* + H* → HI(g); crystal: Ge; face: (001)-2×1; cover of the other sites: H)", "what_changes": "the site", "here": "at neighbouring atoms of two dimers in one row (Ge–I and Ge–H)"}, {"series": "recombinative desorption, as the cover of the other sites changes (reaction: I* + H* → HI(g); crystal: Ge; face: (001)-2×1; at neighbouring atoms of two dimers in one row (Ge–I and Ge–H))", "what_changes": "the cover of the other sites", "here": "H"}, {"series": "recombinative desorption, as the site's atoms change (reaction: I* + H* → HI(g); crystal: Ge; face: (001)-2×1; cover of the other sites: H; site: neighbouring atoms of two dimers in one row)", "what_changes": "the site's atoms", "here": "at neighbouring atoms of two dimers in one row (Ge–I and Ge–H)"}], "method": {"slab": "The slab has 7 atomic layers, and was built at the bulk's r²SCAN+rVV10 lattice constants. Its lowest two layers are held, as is the underside's ending of H. The top's reconstruction and cover were chosen, and weren't tested against others. For this record DFT relaxed all but the 64 held atoms of the slab's 160 (Ge₁₁₂H₄₇I), in a periodic cell of 16.00 by 16.00 Å at 90° (2.56 nm²) that is 25 Å high.", "dft": "Plane-wave PAW DFT in our DFT code, with a cutoff of 510 eV (around which the plane waves fade out), the single k-point (0.25, 0.25), Gaussian smearing of 0.02 eV and a dipole correction. Each gas is one molecule in a box, at the same cutoff. Structures were converged on r²SCAN+rVV10's own forces, to 0.03 eV/Å unless a doubt says otherwise, by our optimiser, in which a learned potential only chooses the next point. Each energy is then a single point with a search for lower electronic states, magnetic ones included. The values in HSE06-D3(BJ), rev-vdW-DF2 and RPBE are such single points on r²SCAN+rVV10's structures, and not those methods' own minima or saddles. RPBE has no dispersion term, so can put a state that dispersion binds, as it does a large adsorbed molecule, far too high.", "search": "Paths were searched with the potential PET-MAD (PET-MAD-S 1.6, learned from r²SCAN without spin), with D3(BJ) added. From 1 choice of reacting atoms it relaxed 80 poses with the bonds half made, tried to climb from 1 of them to saddles, and drove the bonds from 10 other starts, and found 10 paths, repeats included. One of the lowest paths was then tried in DFT. A lower path, or another reaction altogether, may exist.", "clusters": "A value “on a cluster” is the slab's in HSE06-D3(BJ), plus the named method's less HSE06-D3(BJ)'s on H15Ge9I, which is cut from each structure around the reacting atoms, with H on its 12 cut bonds. A gas is its own cluster. Those runs are our DFT code's, all-electron and scalar-relativistic, with the functionals in x2c-TZVPPall with added diffuse functions, and with no counterpoise correction. Whatever the cluster leaves out, such as most of a molecule's binding by dispersion, stays the hybrid's. As a test of the cut, the change from r²SCAN+rVV10 to HSE06-D3(BJ) in the reaction energy differs by 0.03 eV between cluster and slab, or 1% of that value.", "zero_point_terms": "They are harmonic, from the vibrations of 11 atoms at and around the reacting bonds, with all the others held. Each is for r²SCAN+rVV10's own states, and needn't suit a method whose value is between others."}, "known_errors": ["This sort of step missed our check against measurements. Against 6 measured barriers to the desorption of H₂ from Si, Ge and diamond, and of HCl and HBr from Ge, with zero-point terms added and the lowest of our mechanisms for each, r²SCAN+rVV10 was off by 0.33 eV on average (15% of their mean size), and too high in 4. On the same structures the error was 0.34 eV (15%) in HSE06-D3(BJ), 0.43 eV (19%) in rev-vdW-DF2, 0.49 eV (21%) in RPBE. Of 8 differences over 0.3 eV between those cases, r²SCAN+rVV10 had the right sign in 8, and was off by 0.63 eV (39%) on average. Most of the references rest on desorption peaks with an assumed prefactor, and are uncertain by about 15%. The largest misses, on diamond, are each for one mechanism. ", "In 94 random steps of this kind, a second search with two to four times the tries found a path more than 0.1 eV lower, or one with no barrier, in 6, where barriers averaged 1.0 eV. Six slower ones hadn't ended, and neither search can find a mechanism that wasn't among its routes.", "On our structures, mostly of non-metals, VASP's single points repeated 133 of r²SCAN+rVV10's barriers to 0.008 eV on average (1% of their mean size), and 159 reaction energies to 0.012 eV (1%). A finer k-mesh moved such values by under 0.01 eV on average (under 1%), and by 0.17 eV at most.", "Energies are electronic ones, extrapolated to no smearing, with no zero-point, thermal or entropy terms and no spin–orbit coupling. They hold for this slab and coverage, and the slab's size wasn't varied for this case."], "reacting_bonds": {"site_and_mechanism": "the two groups join and leave", "bonds_to_form": ["I159–H160"], "bonds_to_break": ["Ge15–H160"], "bonds_free_to_break_or_stay": ["Ge11–I159"]}, "outcome": "No saddle was found. The atoms were dragged into the product's bonding, and fell out of it when they were let go. So as far as it was followed, the step needs only the rise to the products apart. The rest of the way to the gas wasn't calculated.", "values": [{"quantity": "rise with no saddle", "definition": "The energy of the products apart less that of the surface before the step. r²SCAN+rVV10 found no saddle on the way. The other methods didn't test for one.", "eV": {"r²SCAN+rVV10": 2.68, "HSE06-D3(BJ)": 2.78, "rev-vdW-DF2": 2.22, "RPBE": 1.89, "ωB97M-V on a cluster": 2.81}, "agreement": "The slab's 3 methods with dispersion span 0.56 eV, or 21% of r²SCAN+rVV10's value.", "zero_point_term_to_add_eV": {"r²SCAN+rVV10": -0.09}}, {"quantity": "reaction energy", "definition": "The energy of the products apart less that of the surface before the step. It's negative where the step releases energy. The surface after is the lowest of 3 relaxed forms.", "eV": {"r²SCAN+rVV10": 2.68, "HSE06-D3(BJ)": 2.78, "rev-vdW-DF2": 2.22, "RPBE": 1.89, "ωB97M-V on a cluster": 2.81}, "agreement": "The slab's 3 methods with dispersion agree on the sign, and span 0.56 eV, or 21% of r²SCAN+rVV10's value. RPBE, without dispersion, has the same sign as r²SCAN+rVV10.", "zero_point_term_to_add_eV": {"r²SCAN+rVV10": -0.09}}], "states": {"about": "All of these are r²SCAN+rVV10's, unless a key names another method. An atom's number is its place in the cell, and a bonded neighbour is any atom within about 1.3 times the sum of the covalent radii, which at a saddle can be a mere contact. Energies count from the surface before the step, with any arriving gas far away. Stiff vibrations are the harmonic ones above 1300 cm⁻¹, of the atoms around the reacting bonds alone. Bader's charges are left out where their basins were doubtful, and on a slab with covalent bonds between like atoms, where their signs can mislead. Löwdin's are on another scale, and are too positive by the electrons that their orbitals miss, as their mean shows. A slab's gap and edges are those of the whole thin slab at its k-points, surface states and underside included, so they aren't the material's own. Those points omit Γ, so they can overstate even the slab's gap, and serve only to compare states. Where a molecule has no bound empty level, its LUMO is a state of its box. The dipole is the whole cell's, and is positive where its positive end is on top.", "in_order": [{"state": "the surface before the step", "is": "a minimum", "energy_eV": 0.0, "lengths_Å": {"I159–H160": 4.1, "Ge15–H160": 1.54, "Ge11–I159": 2.56}, "stiff_vibrations_per_cm": [2054, 2062, 2066], "bonded_neighbours_Å": {"Ge11": "Ge23 2.45, Ge27 2.45, Ge12 2.51, I159 2.56", "Ge15": "H160 1.54, Ge27 2.45, Ge31 2.45, Ge16 2.49", "I159": "Ge11 2.56", "H160": "Ge15 1.54"}, "loewdin_charges_e": {"Ge11": 0.13, "Ge15": 0.1, "I159": -0.14, "H160": -0.01, "mean of all atoms": 0.03}, "gap_eV": {"r²SCAN+rVV10": 1.77, "HSE06-D3(BJ)": 2.17}, "band_edges_from_the_vacuum_eV": {"r²SCAN+rVV10": {"highest_filled": -5.25, "lowest_empty": -3.47}, "HSE06-D3(BJ)": {"highest_filled": -5.43, "lowest_empty": -3.26}}, "dipole_e_Å": 0.0}, {"state": "the path's start", "is": "a minimum", "energy_eV": 0.0, "lengths_Å": {"I159–H160": 4.11, "Ge15–H160": 1.54, "Ge11–I159": 2.56}}, {"state": "the path's end", "is": "no minimum, but the point to which the atoms were dragged", "energy_eV": 2.45, "lengths_Å": {"I159–H160": 1.62, "Ge15–H160": 3.43, "Ge11–I159": 4.33}}, {"state": "the surface after the step", "is": "a minimum", "stiff_vibrations_per_cm": [2024, 2050], "bonded_neighbours_Å": {"Ge11": "Ge27 2.51, Ge23 2.52, Ge12 2.58", "Ge15": "Ge27 2.42, Ge31 2.43, Ge16 2.51"}, "loewdin_charges_e": {"Ge11": -0.1, "Ge15": 0.18, "mean of all atoms": 0.03}, "gap_eV": {"r²SCAN+rVV10": 0.87, "HSE06-D3(BJ)": 1.2}, "band_edges_from_the_vacuum_eV": {"r²SCAN+rVV10": {"highest_filled": -5.06, "lowest_empty": -4.19}, "HSE06-D3(BJ)": {"highest_filled": -5.19, "lowest_empty": -3.99}}, "dipole_e_Å": 0.12}, {"state": "the leaving gas", "is": "a molecule of HI", "lengths_Å": {"I159–H160": 1.61}, "stiff_vibrations_per_cm": [2322], "bonded_neighbours_Å": {"I159": "H160 1.61", "H160": "I159 1.61"}, "loewdin_charges_e": {"I159": -0.04, "H160": 0.11, "mean of all atoms": 0.04}, "homo_lumo_gap_eV": {"r²SCAN+rVV10": 5.62, "HSE06-D3(BJ)": 6.19}}]}, "structures": {"about": "Positions in Å of the reacting groups and the atoms that hold them, with the vacuum along +z. The slab is periodic in its plane, so two bonded atoms may be printed a cell apart. The minima and saddles are r²SCAN+rVV10's.", "the path's start": "Ge11 8.76 8.00 15.27; Ge12 11.26 8.00 15.34; Ge15 8.75 12.00 15.34; Ge16 11.25 12.00 15.34; Ge23 8.11 5.97 14.06; Ge27 8.11 10.03 14.06; Ge31 8.12 14.00 14.07; I159 7.81 8.00 17.65; H160 8.21 11.99 16.78", "the surface after the step": "Ge11 8.61 7.94 15.79; Ge12 11.16 7.97 15.40; Ge15 8.84 11.90 14.91; Ge16 11.32 11.98 15.27; Ge23 8.14 6.09 14.14; Ge27 8.07 9.75 14.13; Ge31 8.09 14.03 14.02"}, "run_times": ["relaxations with the learned potential PET-MAD and D3(BJ) (160 atoms): 42 s on 8 vCPUs (AMD EPYC).", "search for the step's paths with the learned potential PET-MAD and D3(BJ) (160 atoms): 429 s on 16 vCPUs (Intel Xeon).", "r²SCAN+rVV10 relaxation in our DFT code, with the learned potential PET-MAD choosing the steps, 6 runs (158 to 160 atoms): 100 to 540 s each on 16 vCPUs (AMD EPYC).", "r²SCAN+rVV10 single point in our DFT code, with a search for lower electronic states, 8 runs (158 to 160 atoms): 322 to 999 s each on 16 vCPUs (AMD EPYC, AMD EPYC 9755, Intel Xeon).", "r²SCAN+rVV10 search for saddles and their ends in our DFT code, with the learned potential PET-MAD choosing the steps (160 atoms): 9,168 s on 16 vCPUs (Intel Xeon).", "r²SCAN+rVV10 relaxation of a molecule in our DFT code, with the learned potential PET-MAD choosing the steps (2 atoms): 13 s on 8 vCPUs (AMD EPYC).", "r²SCAN+rVV10 single point of a molecule in our DFT code, with a search for lower electronic states (2 atoms): 20 s on 8 vCPUs (AMD EPYC 9755).", "rev-vdW-DF2 single point of a molecule in our DFT code, with a search for lower electronic states (2 atoms): 15 s on 8 vCPUs (AMD EPYC 9755).", "RPBE single point of a molecule in our DFT code, with a search for lower electronic states (2 atoms): 6 s on 8 vCPUs (AMD EPYC 9755).", "HSE06-D3(BJ) single point of a molecule in our DFT code, with a search for lower electronic states (2 atoms): 14 s on 8 vCPUs (AMD EPYC 9755).", "rev-vdW-DF2 single point in our DFT code, with a search for lower electronic states, 2 runs (158 to 160 atoms): 122 to 396 s each on 16 vCPUs (AMD EPYC, Intel Xeon).", "RPBE single point in our DFT code, with a search for lower electronic states, 2 runs (158 to 160 atoms): 127 to 222 s each on 16 vCPUs (AMD EPYC, Intel Xeon 6975P-C).", "HSE06-D3(BJ) single point in our DFT code, with a search for lower electronic states (160 atoms): 45 s on one H100.", "HSE06-D3(BJ) single point in our DFT code, with a search for lower electronic states (158 atoms): 35 s on one H200.", "r²SCAN+rVV10 force constants by finite differences in our DFT code, 2 runs (158 to 160 atoms): 1,075 to 1,857 s each on 16 vCPUs (AMD EPYC).", "r²SCAN+rVV10 force constants by finite differences in our DFT code (2 atoms): 32 s on 8 vCPUs (AMD EPYC 9755).", "single points of a molecule or a capped cluster in HSE06-D3(BJ), ωB97M-V, r²SCAN+rVV10, in a triple-zeta basis, in our DFT code (25 atoms): 46 s on 16 vCPUs (Intel Xeon 6975P-C).", "single points of a molecule or a capped cluster in HSE06-D3(BJ), ωB97M-V, r²SCAN+rVV10, in a triple-zeta basis, in our DFT code, 2 runs (2 to 23 atoms): 2 to 23 s each on 8 vCPUs (AMD EPYC, AMD EPYC 9755)."]}